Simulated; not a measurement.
{"series": "The resistance that guests add to the Σ5 (210)[001] symmetric tilt boundary of W (bcc)", "what_changes": "the guest", "about": "These values are gathered from the members' own records, and the series may have further members that aren't given here. A pair of members is compared in the methods that have both. The methods disagree on it if two put it in opposite orders, each by more than any stated margin, and it's otherwise too close to tell if one is within that margin. Signs are counted likewise. A percentage is null where the mean size is within the margin. Agreement between methods doesn't show that they're right.", "quantities": [{"quantity": "the added specific resistance at 1.11 guests per nm², in fΩ m²", "methods_and_checks": ["Landauer transmission from plane-wave DFT, in r²SCAN, PBEsol, LAK (the meta-GGA of Lebeda, Aschebrock and Kümmel) and PBEsol+SOC (with spin–orbit coupling), across one flat, ordered boundary that r²SCAN relaxed from potentials' proposals. The resistance leaves out the perfect crystals' ballistic one. We found no usable measurement of what a known amount of an impurity adds to a boundary's resistance. On elemental metals' clean boundaries this method missed its lab check, as in earlier studies, since real polycrystals resisted up to several times as much. The guests are an ordered array, relaxed from the lowest site that a dilute search found."], "members": [{"member": "Ag", "note": "The clean boundary has 1.41 fΩ m² in r²SCAN. In r²SCAN and PBEsol and LAK and PBEsol+SOC this cell or the clean one lacks the second, refined self-consistent run, so their difference is less sure. In the transmission's longer slab r²SCAN leaves a force of 0.14 eV/Å on a relaxed atom.", "r²SCAN": 0.13, "PBEsol": 0.09, "LAK": 0.17, "PBEsol+SOC": 0.1}, {"member": "Al", "note": "The clean boundary has 1.41 fΩ m² in r²SCAN. In r²SCAN and PBEsol and LAK and PBEsol+SOC this cell or the clean one lacks the second, refined self-consistent run, so their difference is less sure. In the transmission's longer slab r²SCAN leaves a force of 0.14 eV/Å on a relaxed atom.", "r²SCAN": 0.14, "PBEsol": 0.11, "LAK": 0.15, "PBEsol+SOC": 0.08}, {"member": "B", "note": "The clean boundary has 1.41 fΩ m² in r²SCAN. From its start at the searched site the grains slid by 0.4 Å, and neighbours' distances changed by up to 0.2 Å. So the boundary has changed its form, and the added resistance includes that. The methods differ by more than twofold on what the guest adds, so its size is unsettled. In r²SCAN and PBEsol and LAK and PBEsol+SOC this cell or the clean one lacks the second, refined self-consistent run, so their difference is less sure. In the transmission's longer slab r²SCAN leaves a force of 0.14 eV/Å on a relaxed atom.", "r²SCAN": -0.07, "PBEsol": -0.12, "LAK": 0.08, "PBEsol+SOC": -0.17}, {"member": "C", "note": "The clean boundary has 1.41 fΩ m² in r²SCAN. In r²SCAN and PBEsol and LAK and PBEsol+SOC this cell or the clean one lacks the second, refined self-consistent run, so their difference is less sure. In the transmission's longer slab r²SCAN leaves a force of 0.14 eV/Å on a relaxed atom.", "r²SCAN": 0.13, "PBEsol": 0.1, "LAK": 0.18, "PBEsol+SOC": 0.09}, {"member": "Cl", "note": "The clean boundary has 1.41 fΩ m² in r²SCAN. In r²SCAN and PBEsol and LAK and PBEsol+SOC this cell or the clean one lacks the second, refined self-consistent run, so their difference is less sure. In the transmission's longer slab r²SCAN leaves a force of 0.14 eV/Å on a relaxed atom.", "r²SCAN": -0.01, "PBEsol": -0.03, "LAK": 0.05, "PBEsol+SOC": -0.02}, {"member": "Cu", "note": "The clean boundary has 1.42 fΩ m² in r²SCAN. In r²SCAN and PBEsol and LAK and PBEsol+SOC this cell or the clean one lacks the second, refined self-consistent run, so their difference is less sure. In the transmission's longer slab r²SCAN leaves a force of 0.14 eV/Å on a relaxed atom.", "r²SCAN": 0.02, "PBEsol": 0.0, "LAK": 0.07, "PBEsol+SOC": -0.01}, {"member": "F", "note": "The clean boundary has 1.42 fΩ m² in r²SCAN. The methods differ by more than twofold on what the guest adds, so its size is unsettled. In r²SCAN and PBEsol and LAK and PBEsol+SOC this cell or the clean one lacks the second, refined self-consistent run, so their difference is less sure. In the transmission's longer slab r²SCAN leaves a force of 0.14 eV/Å on a relaxed atom.", "r²SCAN": -0.09, "PBEsol": -0.1, "LAK": -0.02, "PBEsol+SOC": -0.12}, {"member": "H", "note": "The clean boundary has 1.42 fΩ m² in r²SCAN. In r²SCAN and PBEsol and LAK and PBEsol+SOC this cell or the clean one lacks the second, refined self-consistent run, so their difference is less sure. In the transmission's longer slab r²SCAN leaves a force of 0.14 eV/Å on a relaxed atom.", "r²SCAN": 0.0, "PBEsol": 0.01, "LAK": 0.0, "PBEsol+SOC": 0.01}, {"member": "Mg", "note": "The clean boundary has 1.41 fΩ m² in r²SCAN. In r²SCAN and PBEsol and LAK and PBEsol+SOC this cell or the clean one lacks the second, refined self-consistent run, so their difference is less sure. In the transmission's longer slab r²SCAN leaves a force of 0.14 eV/Å on a relaxed atom.", "r²SCAN": 0.11, "PBEsol": 0.08, "LAK": 0.18, "PBEsol+SOC": 0.11}, {"member": "Mo", "note": "The clean boundary has 1.42 fΩ m² in r²SCAN. In r²SCAN and PBEsol and LAK and PBEsol+SOC this cell or the clean one lacks the second, refined self-consistent run, so their difference is less sure. In the transmission's longer slab r²SCAN leaves a force of 0.14 eV/Å on a relaxed atom.", "r²SCAN": 0.0, "PBEsol": 0.0, "LAK": 0.03, "PBEsol+SOC": 0.0}, {"member": "N", "note": "The clean boundary has 1.42 fΩ m² in r²SCAN. The methods differ by more than twofold on what the guest adds, so its size is unsettled. In r²SCAN and PBEsol and LAK and PBEsol+SOC this cell or the clean one lacks the second, refined self-consistent run, so their difference is less sure. In the transmission's longer slab r²SCAN leaves a force of 0.14 eV/Å on a relaxed atom.", "r²SCAN": -0.03, "PBEsol": -0.04, "LAK": 0.07, "PBEsol+SOC": -0.04}, {"member": "O", "note": "The clean boundary has 1.42 fΩ m² in r²SCAN. In r²SCAN and PBEsol and LAK and PBEsol+SOC this cell or the clean one lacks the second, refined self-consistent run, so their difference is less sure. In the transmission's longer slab r²SCAN leaves a force of 0.14 eV/Å on a relaxed atom.", "r²SCAN": 0.0, "PBEsol": -0.01, "LAK": 0.07, "PBEsol+SOC": -0.01}, {"member": "P", "note": "The clean boundary has 1.41 fΩ m² in r²SCAN. The methods differ by more than twofold on what the guest adds, so its size is unsettled. In r²SCAN and PBEsol and LAK and PBEsol+SOC this cell or the clean one lacks the second, refined self-consistent run, so their difference is less sure. In the transmission's longer slab r²SCAN leaves a force of 0.13 eV/Å on a relaxed atom.", "r²SCAN": 0.03, "PBEsol": 0.0, "LAK": 0.12, "PBEsol+SOC": -0.01}, {"member": "Ru", "note": "The clean boundary has 1.42 fΩ m² in r²SCAN. In r²SCAN and PBEsol and LAK and PBEsol+SOC this cell or the clean one lacks the second, refined self-consistent run, so their difference is less sure. In the transmission's longer slab r²SCAN leaves a force of 0.14 eV/Å on a relaxed atom.", "r²SCAN": -0.04, "PBEsol": -0.03, "LAK": 0.01, "PBEsol+SOC": -0.03}, {"member": "S", "note": "The clean boundary has 1.41 fΩ m² in r²SCAN. In r²SCAN and PBEsol and LAK and PBEsol+SOC this cell or the clean one lacks the second, refined self-consistent run, so their difference is less sure. In the transmission's longer slab r²SCAN leaves a force of 0.14 eV/Å on a relaxed atom.", "r²SCAN": 0.0, "PBEsol": -0.03, "LAK": 0.06, "PBEsol+SOC": 0.02}, {"member": "Si", "note": "The clean boundary has 1.41 fΩ m² in r²SCAN. The methods differ by more than twofold on what the guest adds, so its size is unsettled. In r²SCAN and PBEsol and LAK and PBEsol+SOC this cell or the clean one lacks the second, refined self-consistent run, so their difference is less sure. In the transmission's longer slab r²SCAN leaves a force of 0.14 eV/Å on a relaxed atom.", "r²SCAN": 0.06, "PBEsol": 0.02, "LAK": 0.14, "PBEsol+SOC": 0.02}, {"member": "Sn", "note": "The clean boundary has 1.41 fΩ m² in r²SCAN. In r²SCAN and PBEsol and LAK and PBEsol+SOC this cell or the clean one lacks the second, refined self-consistent run, so their difference is less sure. In the transmission's longer slab r²SCAN leaves a force of 0.14 eV/Å on a relaxed atom.", "r²SCAN": 0.06, "PBEsol": 0.04, "LAK": 0.09, "PBEsol+SOC": 0.08}, {"member": "Ta", "note": "The clean boundary has 1.41 fΩ m² in r²SCAN. In r²SCAN and PBEsol and LAK and PBEsol+SOC this cell or the clean one lacks the second, refined self-consistent run, so their difference is less sure. In the transmission's longer slab r²SCAN leaves a force of 0.14 eV/Å on a relaxed atom.", "r²SCAN": -0.02, "PBEsol": -0.02, "LAK": 0.0, "PBEsol+SOC": 0.0}, {"member": "Ti", "note": "The clean boundary has 1.41 fΩ m² in r²SCAN. In r²SCAN and PBEsol and LAK and PBEsol+SOC this cell or the clean one lacks the second, refined self-consistent run, so their difference is less sure. In the transmission's longer slab r²SCAN leaves a force of 0.14 eV/Å on a relaxed atom.", "r²SCAN": 0.07, "PBEsol": 0.05, "LAK": 0.12, "PBEsol+SOC": 0.06}, {"member": "Zn", "note": "The clean boundary has 1.41 fΩ m² in r²SCAN. In r²SCAN and PBEsol and LAK and PBEsol+SOC this cell or the clean one lacks the second, refined self-consistent run, so their difference is less sure. In the transmission's longer slab r²SCAN leaves a force of 0.14 eV/Å on a relaxed atom.", "r²SCAN": 0.09, "PBEsol": 0.06, "LAK": 0.11, "PBEsol+SOC": 0.04}], "agreement": {"margin": 0.043, "all methods": {"on_each_member's_sign": {"agree": 5, "disagree": 1, "too_close_to_tell": 14}, "on_each_pair's_order": {"agree": 72, "disagree": 7, "too_close_to_tell": 111}}, "PBEsol against r²SCAN": {"on_each_member's_sign": {"agree": 8, "disagree": 0, "too_close_to_tell": 12}, "on_each_pair's_order": {"agree": 112, "disagree": 0, "too_close_to_tell": 78}, "mean_difference": -0.02, "mean_absolute_difference_as_percent_of_the_mean_size": 40.0, "mean_absolute_difference_in_changes_between_members_as_percent_of_their_mean_size": 24.2}, "LAK against r²SCAN": {"on_each_member's_sign": {"agree": 8, "disagree": 1, "too_close_to_tell": 11}, "on_each_pair's_order": {"agree": 96, "disagree": 3, "too_close_to_tell": 91}, "mean_difference": 0.055, "mean_absolute_difference_as_percent_of_the_mean_size": 100.0, "mean_absolute_difference_in_changes_between_members_as_percent_of_their_mean_size": 49.0}, "PBEsol+SOC against r²SCAN": {"on_each_member's_sign": {"agree": 8, "disagree": 0, "too_close_to_tell": 12}, "on_each_pair's_order": {"agree": 102, "disagree": 0, "too_close_to_tell": 88}, "mean_difference": -0.019, "mean_absolute_difference_as_percent_of_the_mean_size": 49.1, "mean_absolute_difference_in_changes_between_members_as_percent_of_their_mean_size": 44.4}}}]}